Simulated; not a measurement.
{"formula": "Sc(H2PO4)3", "space_group": "R3c", "property": "surface energy and band edges", "of": {"face": "(1 1 -2 3)", "terminations": ["HO, with H3O at 0.20 Å beneath it as cut", "Sc, with H2O at 0.14 Å beneath it as cut"]}, "method": {"name": "r²SCAN on a slab", "program": "dft"}, "notes": ["The cut breaks 3.6 Sc–O (2.07 Å) bonds per nm², besides 5.1 H···O (1.82 to 1.84 Å) hydrogen bonds, for the two new faces together.", "The slab's two sides differ, so its energy and stress are their means, and any pair of numbers is in the order of the terminations.", "The slab is bare and stoichiometric. A learned potential (PET-OMat) chose its cut.", "The remaining notes are on the crystal's structure and ground state.", "The gap in r²SCAN is typically 20 to 30% too narrow, by our tests."], "caution": "Some of these results are doubtful; see the notes after them.", "values": {"mean_surface_energy_J_per_m2": null, "ionisation_energy_eV": null, "electron_affinity_eV": null}, "structure": {"cell": {"a": 8.3, "c": 26.02}, "sites": [["Sc", "6a", 0, 0, -0.0006], ["H", "18b", -0.0162, 0.4967, 0.019], ["H", "18b", 0.0526, 0.2615, 0.7622], ["P", "18b", 0.0105, 0.3314, 0.5836], ["O", "18b", 0.0327, 0.5022, 0.9498], ["O", "18b", 0.0541, 0.2285, 0.544], ["O", "18b", 0.1604, 0.4371, 0.622], ["O", "18b", 0.1798, 0.3813, 0.8889]], "relaxed_in": "r²SCAN", "starting_structure": "a calculated one from the Materials Project", "slab": {"atoms": 220, "thickness_A": 18.7, "surface_cell": {"a": 9.91, "b": 14.38, "gamma": 76.0}}}, "ground_state": {"method": "r²SCAN", "program": "dft", "energy_above_hull_meV_per_atom": 0, "magnetic_order": "none"}, "notes_on_the_results": {"notes": ["As cut, the slab has an electric field inside, from a polar cut or from charge that passes between its sides, and it wasn't relaxed. Another termination of this face needn't have one. Such a field tilts a slab's levels, and makes its energy depend on its thickness. So its figures are unreliable, and none is given as a value."], "on_the_method": {"known_error": "None applies, since it gives no value."}}, "run_times": {"this_property": ["The learned potential PET-OMat, first guess at the structure, which DFT may not use (44 atoms): 21 s on 4 vCPUs (AMD EPYC).", "The learned potential PET-OMat, screening and relaxations of candidate slabs, 9 runs: from 7 s (at most 128 atoms) to 19 min (at most 200 atoms, 10 faces) on 16 vCPUs, summing to 50 min.", "r²SCAN single point, 16 runs: from 19 s (44 atoms, 42 k-points) to 26 min (264 atoms, 20 k-points, cell with vacuum) on 16 vCPUs, summing to 88 min.", "r²SCAN single point, 4 runs (44 atoms): from 33 s to 57 s (both of those: 36 k-points) on 4 vCPUs (AMD EPYC), summing to 2.9 min.", "r²SCAN single point with band energies (44 atoms, 16 k-points, bands at 1 k-point): 17 s on 4 vCPUs (AMD EPYC).", "HSE06 single point (44 atoms, 16 k-points): 19 s on 16 vCPUs (AMD EPYC).", "Together these used 37 vCPU-hours.", "These runs were for 5 cuts of its faces together."]}}